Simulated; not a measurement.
{"formula": "Ba2InGaS5", "space_group": "Cmc2_1", "property": "effective masses", "method": {"name": "r²SCAN+rVV10 without spin–orbit coupling or phonons, as the bare bands' conductivity masses, averaged over each edge's carriers at 300 K", "program": "The DFT code and BoltzTraP2 26.3.1", "known_error": "In our tests against HSE06 with spin–orbit coupling, r²SCAN's mean masses were 8% off for the electrons of 12 semiconductors and 13% off for the holes of nine, which were mostly too light."}, "notes": ["A carrier's mass is the harmonic mean over directions.", "The distance to the next band is the least at one k-point, among the states within 0.1 eV of the edge.", "Spin–orbit coupling on its heavy atoms can change the masses markedly.", "Coordinates of k are in the reciprocal axes of the conventional cell.", "The remaining notes are on the crystal's structure and ground state.", "The gap in r²SCAN+rVV10 is typically 20 to 30% too narrow, by our tests."], "caution": "Some of these results are doubtful; see the notes after them.", "values": {"electron_mass_mₑ": 0.55, "electron_masses_by_direction_mₑ": {"along a": 0.22, "along c": 1.3, "along b": 10}, "electron_density_of_states_mass_mₑ": 1.2, "effective_density_of_conduction_states_at_300_K_per_cm3": 3.1e+19, "conduction_bottom_at": "zone-boundary point k = (0, 1, 0)", "distance_to_the_next_conduction_band_eV": 0.15, "hole_mass_mₑ": 1.4, "hole_masses_by_direction_mₑ": {"along a": 0.7, "along c": 2.6, "along b": 3.3}, "hole_density_of_states_mass_mₑ": 1.6, "effective_density_of_valence_states_at_300_K_per_cm3": 5e+19, "valence_top_at": "Γ", "distance_to_the_next_valence_band_eV": 0.03}, "structure": {"cell": {"a": 3.963, "b": 18.193, "c": 12.611}, "sites": [["Ba", "4a", 0, 0.1166, 0], ["Ba", "4a", 0, 0.1289, 0.3721], ["In", "4a", 0, 0.215, 0.659], ["Ga", "4a", 0, 0.4383, 0.2477], ["S", "4a", 0, 0.052, 0.6467], ["S", "4a", 0, 0.2899, 0.0249], ["S", "4a", 0, 0.3157, 0.3016], ["S", "4a", 0, 0.3512, 0.6839], ["S", "4a", 0, 0.4989, 0.4009]], "relaxed_in": "r²SCAN+rVV10", "starting_structure": "a calculated one from the Alexandria database"}, "ground_state": {"method": "r²SCAN+rVV10", "program": "dft", "energy_above_hull_meV_per_atom": 29, "magnetic_order": "none"}, "notes_on_the_results": {"notes": ["HSE06 puts the conduction bottom at Γ, so the electrons' masses may differ from these."]}, "run_times": {"this_property": ["r²SCAN+rVV10 single point with band energies, 6 runs (18 atoms, 20 k-points): from 15 s (bands at 34 k-points) to 76 s (bands at 320 k-points) on 16 vCPUs (AMD EPYC), summing to 5.0 min.", "BoltzTraP2, band interpolation and Boltzmann transport (18 atoms, 10 bands, 451 irreducible k-points): 14 s on 4 vCPUs (AMD EPYC).", "Together these used 81 vCPU-minutes."]}}